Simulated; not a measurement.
{"formula": "Ba2HgS5", "space_group": "Pnma", "property": "relaxed structure and ground state", "method": {"name": "r²SCAN+D3", "program": "dft", "in_general": "The crystal is relaxed with density functional theory in a plane-wave PAW code, using r²SCAN+D3, with spin. That is r²SCAN, a meta-GGA functional, with the D3(BJ) correction for dispersion forces. DFT starts from a learned potential's guess (PET-MAD or PET-OMat) where that lies near the starting structure, and from the starting structure too where the guess goes far. A few collinear magnetic orders are tried wherever a moment survives, and the relaxation keeps the starting symmetry unless such an order lowers it. All this is at 0 K, for perfectly ordered crystals, without zero-point energy, spin–orbit coupling or a Hubbard U. D3 adds an attraction between pairs of atoms, whose strength goes by their elements and their numbers of neighbours. It is used with Becke–Johnson damping and without its three-body term. D4 has one, but its pair terms differ too, since they depend on charges and have other fitted numbers. In the binding between layers, chains or molecules, that difference outweighed the triples in about half of 38 crystals that we compared. For some elements the pairs' strength can change abruptly with the number of neighbours, which put steps of up to 75 meV per atom in the energies of their measured crystals as we scaled the cells. Such steps turned up with Cr, Mn, Fe, Co, Ni, Ge, Mo, Tc, Ru, Pd, In, Sn, W, Re, Tl and Pb, though seldom with some of them."}, "structure": {"cell": {"a": 12.2, "b": 8.624, "c": 8.343}, "sites": [["Ba", "8d", 0.1881, 0.0066, 0.143], ["Hg", "4c", 0.4915, 0.25, 0.9846], ["S", "4c", 0.1769, 0.25, 0.4446], ["S", "4c", 0.3058, 0.25, 0.9095], ["S", "4c", 0.4725, 0.25, 0.4299], ["S", "8d", 0.0679, 0.5504, 0.8032]], "relaxed_in": "r²SCAN+D3", "starting_structure": "a measured one from the Crystallography Open Database", "before_relaxation": {"space_group": "Pnma", "cell": {"a": 12.19, "b": 8.677, "c": 8.371}, "sites": [["Ba", "8d", 0.1895, 0.0067, 0.1435], ["Hg", "4c", 0.491, 0.25, 0.9878], ["S", "4c", 0.177, 0.25, 0.4436], ["S", "4c", 0.3062, 0.25, 0.9091], ["S", "4c", 0.4736, 0.25, 0.4327], ["S", "8d", 0.0674, 0.5513, 0.8046]]}}, "values": {"volume_Å3_per_atom": 27.43, "density_g_per_cm3": 4.81, "formation_energy_eV_per_atom": -1.386, "band_gap_eV": 1.94, "least_direct_gap_eV": 1.94, "magnetic_order": "none"}, "measured": ["Measured at an unlisted temperature: a = 12.190 Å, b = 8.677 Å and c = 8.371 Å (Islam et al., Inorganic Chemistry, 2014; COD 4338118). The relaxed volume is 0.9% smaller. In the measured cell, the relaxed fractional coordinates put every atom within 0.03 Å of its measured place."], "notes_on_the_results": {"notes": ["Relaxed Ba₂HgS₅: space group Pnma, 32 atoms in the primitive cell, 27.43 Å³ per atom, 4.81 g/cm³", "Neighbours: Ba has 9 S at 3.14 to 3.45 Å. Hg has 4 S (1 at 2.34, 1 at 2.35 and 2 at 3.25 Å, the nearest two 179° apart) [HgS₄, with angles of 64, 90, 91 and 179°; 3 more S at 3.65 to 3.72 Å]. S1 has 1 Hg at 2.34 Å and 4 Ba (2 at 3.22 and 2 at 3.28 Å). S2 has 1 Hg at 2.35 Å and 4 Ba (2 at 3.14 and 2 at 3.20 Å). S3 has 2 S at 2.08 Å (112° apart) and 4 Ba (2 at 3.42 and 2 at 3.45 Å). S4 has 1 S at 2.08 Å, 3 Ba (1 at 3.18, 1 at 3.23 and 1 at 3.29 Å) and 1 Hg at 3.25 Å.", "Formation energy: −1.386 eV per atom, from bcc Ba (space group Im-3m), solid Hg (space group R-3m) and orthorhombic S₈ (space group Fddd).", "Magnetism: no moments survive from a start with parallel spins.", "Band gap (r²SCAN+D3): 1.94 eV, direct, at a point near k = (0, 0, 0.42). Here k is in the reciprocal axes of the conventional cell."]}, "run_times": {"this_calculation": ["The learned potential PET-MAD, first guess at the structure, which DFT may not use (32 atoms): 11 s on 4 vCPUs (AMD EPYC).", "r²SCAN+D3 single point, 2 runs (32 atoms): 12 s (75 k-points) and 27 s (18 k-points, spin-polarised) on 16 vCPUs.", "r²SCAN+D3 relaxation (32 atoms, 18 k-points, 7 steps): 21 s on 16 vCPUs (AMD EPYC).", "r²SCAN+D3 single point with band energies, 3 runs (32 atoms, 18 k-points): from 10 s (bands at 10 k-points) to 24 s (bands at 48 k-points) on 16 vCPUs, summing to 53 s.", "s-dftd3, D3 dispersion energies at several volumes (32 atoms): 2 s on 4 vCPUs (AMD EPYC).", "Together these used 31 vCPU-minutes."]}}